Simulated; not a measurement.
{"material": "amorphous Sc₀.₈Si₀.₂O₀.₉₇N₀.₄₂ on GaN", "family": "amorphous insulators on GaN and silicon carbide", "design": {"channel": "GaN", "host": "Sc", "guest": "Si", "share": 0.2, "nitrogen": 0.3}, "what": "one periodic stack of amorphous Sc₀.₈Si₀.₂O₀.₉₇N₀.₄₂ and GaN(0001), with two interfaces", "formula": "Ga120Sc40H18N144O53Si10", "method": "Quenched from the melt with the learned potential PET-MAD, and partly relaxed in r²SCAN with the channel's inner planes held. The barriers use this stack's line-up, HSE06 edges for the channel, and dielectric-dependent PBE0 edges for the vibrating glass. The channel is two mirrored halves, whose backs are capped with hydrogen and face each other across a gap.", "check_against_measurements": {"summary": "Barriers for holes were compared with 18 photoemission values from three groups, mostly of simple oxides on GaN. A change of insulator within one group's values was 0.63 eV off, against 1.03 eV for predicting no change, but among the metal oxides alone it was hardly better than predicting no change. Barriers for electrons failed the same check (1.6 eV off, no better than no change), and oxynitrides, the interface's own dipole and the other properties are unchecked.", "properties": {"barrier for holes": {"bar": "missed, with an error in a change of 0.63 eV, where 0.5 was allowed and predicting no change gives 1.03", "least_change_taken_as_resolved": "0.65 eV"}}, "failed": {"barrier for electrons": "an error in a change of 1.63 eV, against a bar of 0.50 and 1.60 for predicting no change"}}, "known_limit": "Against 12 measured cases on GaN and SiC, ten of this method's conduction edges were within about 0.8 eV, as often high as low. MgO's was about 3 eV too low, and that of an oxide of Al and Ti 1.5 eV too high. So a change in the barrier for electrons between insulators was no better than predicting none.", "caveats": ["By our own rule, a cell is partly crystallised if its cations' strongest Bragg peak is over half a perfect crystal's. Glassy ones have 0.15 to 0.4 of it, and some lie between.", "The hybrid's gaps of these glasses can miss those of real films by about 2 eV either way. Silica's is 9.9 eV against a measured 8.9 (Afanas'ev and Stesmans, 2000), and MgO's barriers on GaN are 2.3 eV for holes and 0.1 for electrons, against a measured 1.2 and 2.8 (Supardan and colleagues, 2019)."], "quench_ps": 13.8, "partly_crystallised": false, "strongest_bragg_peak_of_the_cations": 0.321, "barriers_ev": {"electrons": 1.434, "holes": 0.126}, "r2scan_gap_at_one_k_point_ev": 1.759, "largest_force_left_ev_angstrom": 0.104, "structure_from_learned_potential": {"lattice_angstrom": [[9.567, 5.524, 0.0], [-9.567, 5.524, 0.0], [0.0, 0.0, 45.887]], "sites_fractional": [["Ga", 0.0, 0.5024, 0.612], ["Ga", 0.1624, 0.8331, 0.6109], ["Ga", 0.9974, 0.9976, 0.6102], ["Ga", 0.1688, 0.3399, 0.6105], ["Ga", 0.3316, 0.6694, 0.612], ["Ga", 0.3355, 0.1662, 0.6103], ["Ga", 0.5022, 0.5037, 0.6159], ["Ga", 0.6652, 0.8406, 0.6079], ["Ga", 0.4973, 0.0024, 0.6077], ["Ga", 0.664, 0.333, 0.6091], ["Ga", 0.8321, 0.6652, 0.6143], ["Ga", 0.8361, 0.1724, 0.6117], ["N", 0.1658, 0.6675, 0.5973], ["N", 0.3298, 1.0, 0.5958], ["N", 0.1679, 0.1695, 0.5985], ["N", 0.3376, 0.5052, 0.5987], ["N", 0.4944, 0.834, 0.5962], ["N", 0.4974, 0.3368, 0.5978], ["N", 0.6669, 0.6698, 0.5985], ["N", 0.8357, 0.007, 0.597], ["N", 0.6674, 0.1669, 0.5967], ["N", 0.8332, 0.5008, 0.5979], ["N", 0.9952, 0.83, 0.597], ["N", 0.0015, 0.3372, 0.5973], ["Ga", 0.1667, 0.6666, 0.5549], ["Ga", 0.3321, 0.9997, 0.5538], ["Ga", 0.1669, 0.1671, 0.555], ["Ga", 0.3352, 0.5013, 0.5556], ["Ga", 0.4984, 0.8325, 0.5539], ["Ga", 0.4992, 0.3345, 0.555], ["Ga", 0.6668, 0.6658, 0.5556], ["Ga", 0.8342, 0.0016, 0.5544], ["Ga", 0.6675, 0.1669, 0.5542], ["Ga", 0.8343, 0.5012, 0.5551], ["Ga", 0.9988, 0.832, 0.5549], ["Ga", 0.0002, 0.3342, 0.5548], ["N", 0.0, 0.5, 0.5409], ["N", 0.1667, 0.8333, 0.5409], ["N", 0.0, 0.0, 0.5409], ["N", 0.1667, 0.3333, 0.5409], ["N", 0.3333, 0.6667, 0.5409], ["N", 0.3333, 0.1667, 0.5409], ["N", 0.5, 0.5, 0.5409], ["N", 0.6667, 0.8333, 0.5409], ["N", 0.5, 0.0, 0.5409], ["N", 0.6667, 0.3333, 0.5409], ["N", 0.8333, 0.6667, 0.5409], ["N", 0.8333, 0.1667, 0.5409], ["Ga", 0.0, 0.5, 0.4983], ["Ga", 0.1667, 0.8333, 0.4983], ["Ga", 0.0, 0.0, 0.4983], ["Ga", 0.1667, 0.3333, 0.4983], ["Ga", 0.3333, 0.6667, 0.4983], ["Ga", 0.3333, 0.1667, 0.4983], ["Ga", 0.5, 0.5, 0.4983], ["Ga", 0.6667, 0.8333, 0.4983], ["Ga", 0.5, 0.0, 0.4983], ["Ga", 0.6667, 0.3333, 0.4983], ["Ga", 0.8333, 0.6667, 0.4983], ["Ga", 0.8333, 0.1667, 0.4983], ["N", 0.1667, 0.6667, 0.4843], ["N", 0.3333, 1.0, 0.4843], ["N", 0.1667, 0.1667, 0.4843], ["N", 0.3333, 0.5, 0.4843], ["N", 0.5, 0.8333, 0.4843], ["N", 0.5, 0.3333, 0.4843], ["N", 0.6667, 0.6667, 0.4843], ["N", 0.8333, 1.0, 0.4843], ["N", 0.6667, 0.1667, 0.4843], ["N", 0.8333, 0.5, 0.4843], ["N", 0.0, 0.8333, 0.4843], ["N", 1.0, 0.3333, 0.4843], ["Ga", 0.1667, 0.6667, 0.4417], ["Ga", 0.3333, 1.0, 0.4417], ["Ga", 0.1667, 0.1667, 0.4417], ["Ga", 0.3333, 0.5, 0.4417], ["Ga", 0.5, 0.8333, 0.4417], ["Ga", 0.5, 0.3333, 0.4417], ["Ga", 0.6667, 0.6667, 0.4417], ["Ga", 0.8333, 1.0, 0.4417], ["Ga", 0.6667, 0.1667, 0.4417], ["Ga", 0.8333, 0.5, 0.4417], ["Ga", 0.0, 0.8333, 0.4417], ["Ga", 1.0, 0.3333, 0.4417], ["N", 0.0, 0.5, 0.4277], ["N", 0.1667, 0.8333, 0.4277], ["N", 0.0, 0.0, 0.4277], ["N", 0.1667, 0.3333, 0.4277], ["N", 0.3333, 0.6667, 0.4277], ["N", 0.3333, 0.1667, 0.4277], ["N", 0.5, 0.5, 0.4277], ["N", 0.6667, 0.8333, 0.4277], ["N", 0.5, 0.0, 0.4277], ["N", 0.6667, 0.3333, 0.4277], ["N", 0.8333, 0.6667, 0.4277], ["N", 0.8333, 0.1667, 0.4277], ["Ga", 0.0, 0.5, 0.3851], ["Ga", 0.1667, 0.8333, 0.3851], ["Ga", 0.0, 0.0, 0.3851], ["Ga", 0.1667, 0.3333, 0.3851], ["Ga", 0.3333, 0.6667, 0.3851], ["Ga", 0.3333, 0.1667, 0.3851], ["Ga", 0.5, 0.5, 0.3851], ["Ga", 0.6667, 0.8333, 0.3851], ["Ga", 0.5, 0.0, 0.3851], ["Ga", 0.6667, 0.3333, 0.3851], ["Ga", 0.8333, 0.6667, 0.3851], ["Ga", 0.8333, 0.1667, 0.3851], ["N", 0.1667, 0.6667, 0.3711], ["N", 0.3333, 1.0, 0.3711], ["N", 0.1667, 0.1667, 0.3711], ["N", 0.3333, 0.5, 0.3711], ["N", 0.5, 0.8333, 0.3711], ["N", 0.5, 0.3333, 0.3711], ["N", 0.6667, 0.6667, 0.3711], ["N", 0.8333, 1.0, 0.3711], ["N", 0.6667, 0.1667, 0.3711], ["N", 0.8333, 0.5, 0.3711], ["N", 0.0, 0.8333, 0.3711], ["N", 1.0, 0.3333, 0.3711], ["H", 0.3333, 1.0, 0.3489], ["H", 0.1667, 0.1667, 0.3489], ["H", 0.3333, 0.5, 0.3489], ["H", 0.5, 0.8333, 0.3489], ["H", 0.6667, 0.6667, 0.3489], ["H", 0.6667, 0.1667, 0.3489], ["H", 0.8333, 0.5, 0.3489], ["H", 0.0, 0.8333, 0.3489], ["H", 1.0, 0.3333, 0.3489], ["Ga", 0.0001, 0.498, 0.0004], ["Ga", 0.17, 0.8311, 0.9982], ["Ga", 0.9982, 0.9942, 0.0008], ["Ga", 0.1661, 0.3275, 0.004], ["Ga", 0.3333, 0.6618, 0.0035], ["Ga", 0.3338, 0.1619, 0.0024], ["Ga", 0.4989, 0.4959, 0.9989], ["Ga", 0.6687, 0.8314, 0.9975], ["Ga", 0.5019, 0.9987, 0.9988], ["Ga", 0.6642, 0.3298, 0.0017], ["Ga", 0.8338, 0.6641, 0.9968], ["Ga", 0.832, 0.1656, 0.9966], ["N", 0.1654, 0.6638, 0.0144], ["N", 0.3348, 0.9949, 0.0146], ["N", 0.1654, 0.1578, 0.0152], ["N", 0.3353, 0.4958, 0.0155], ["N", 0.5039, 0.8332, 0.0132], ["N", 0.4992, 0.3317, 0.0144], ["N", 0.6673, 0.6645, 0.0119], ["N", 0.8329, 0.9994, 0.0128], ["N", 0.6676, 0.1645, 0.0138], ["N", 0.8308, 0.4986, 0.0132], ["N", 0.9998, 0.8279, 0.013], ["N", 0.9972, 0.33, 0.014], ["Ga", 0.166, 0.6667, 0.0568], ["Ga", 0.3336, 0.9985, 0.0567], ["Ga", 0.1663, 0.1646, 0.0575], ["Ga", 0.3344, 0.4996, 0.0575], ["Ga", 0.5018, 0.8346, 0.0563], ["Ga", 0.5001, 0.3337, 0.057], ["Ga", 0.6673, 0.6669, 0.0554], ["Ga", 0.833, 0.0003, 0.0558], ["Ga", 0.6671, 0.1659, 0.0563], ["Ga", 0.8331, 0.5007, 0.0563], ["Ga", 0.0, 0.8321, 0.0559], ["Ga", 0.9984, 0.3326, 0.0566], ["N", 0.0, 0.5, 0.0705], ["N", 0.1667, 0.8333, 0.0705], ["N", 0.0, 0.0, 0.0705], ["N", 0.1667, 0.3333, 0.0705], ["N", 0.3333, 0.6667, 0.0705], ["N", 0.3333, 0.1667, 0.0705], ["N", 0.5, 0.5, 0.0705], ["N", 0.6667, 0.8333, 0.0705], ["N", 0.5, 0.0, 0.0705], ["N", 0.6667, 0.3333, 0.0705], ["N", 0.8333, 0.6667, 0.0705], ["N", 0.8333, 0.1667, 0.0705], ["Ga", 0.0, 0.5, 0.1132], ["Ga", 0.1667, 0.8333, 0.1132], ["Ga", 0.0, 0.0, 0.1132], ["Ga", 0.1667, 0.3333, 0.1132], ["Ga", 0.3333, 0.6667, 0.1132], ["Ga", 0.3333, 0.1667, 0.1132], ["Ga", 0.5, 0.5, 0.1132], ["Ga", 0.6667, 0.8333, 0.1132], ["Ga", 0.5, 0.0, 0.1132], ["Ga", 0.6667, 0.3333, 0.1132], ["Ga", 0.8333, 0.6667, 0.1132], ["Ga", 0.8333, 0.1667, 0.1132], ["N", 0.1667, 0.6667, 0.1272], ["N", 0.3333, 1.0, 0.1272], ["N", 0.1667, 0.1667, 0.1272], ["N", 0.3333, 0.5, 0.1272], ["N", 0.5, 0.8333, 0.1272], ["N", 0.5, 0.3333, 0.1272], ["N", 0.6667, 0.6667, 0.1272], ["N", 0.8333, 1.0, 0.1272], ["N", 0.6667, 0.1667, 0.1272], ["N", 0.8333, 0.5, 0.1272], ["N", 0.0, 0.8333, 0.1272], ["N", 1.0, 0.3333, 0.1272], ["Ga", 0.1667, 0.6667, 0.1698], ["Ga", 0.3333, 1.0, 0.1698], ["Ga", 0.1667, 0.1667, 0.1698], ["Ga", 0.3333, 0.5, 0.1698], ["Ga", 0.5, 0.8333, 0.1698], ["Ga", 0.5, 0.3333, 0.1698], ["Ga", 0.6667, 0.6667, 0.1698], ["Ga", 0.8333, 1.0, 0.1698], ["Ga", 0.6667, 0.1667, 0.1698], ["Ga", 0.8333, 0.5, 0.1698], ["Ga", 0.0, 0.8333, 0.1698], ["Ga", 1.0, 0.3333, 0.1698], ["N", 0.0, 0.5, 0.1837], ["N", 0.1667, 0.8333, 0.1837], ["N", 0.0, 0.0, 0.1837], ["N", 0.1667, 0.3333, 0.1837], ["N", 0.3333, 0.6667, 0.1837], ["N", 0.3333, 0.1667, 0.1837], ["N", 0.5, 0.5, 0.1837], ["N", 0.6667, 0.8333, 0.1837], ["N", 0.5, 0.0, 0.1837], ["N", 0.6667, 0.3333, 0.1837], ["N", 0.8333, 0.6667, 0.1837], ["N", 0.8333, 0.1667, 0.1837], ["Ga", 0.0, 0.5, 0.2264], ["Ga", 0.1667, 0.8333, 0.2264], ["Ga", 0.0, 0.0, 0.2264], ["Ga", 0.1667, 0.3333, 0.2264], ["Ga", 0.3333, 0.6667, 0.2264], ["Ga", 0.3333, 0.1667, 0.2264], ["Ga", 0.5, 0.5, 0.2264], ["Ga", 0.6667, 0.8333, 0.2264], ["Ga", 0.5, 0.0, 0.2264], ["Ga", 0.6667, 0.3333, 0.2264], ["Ga", 0.8333, 0.6667, 0.2264], ["Ga", 0.8333, 0.1667, 0.2264], ["N", 0.1667, 0.6667, 0.2403], ["N", 0.3333, 1.0, 0.2403], ["N", 0.1667, 0.1667, 0.2403], ["N", 0.3333, 0.5, 0.2403], ["N", 0.5, 0.8333, 0.2403], ["N", 0.5, 0.3333, 0.2403], ["N", 0.6667, 0.6667, 0.2403], ["N", 0.8333, 1.0, 0.2403], ["N", 0.6667, 0.1667, 0.2403], ["N", 0.8333, 0.5, 0.2403], ["N", 0.0, 0.8333, 0.2403], ["N", 1.0, 0.3333, 0.2403], ["H", 0.3333, 1.0, 0.2626], ["H", 0.1667, 0.1667, 0.2626], ["H", 0.3333, 0.5, 0.2626], ["H", 0.5, 0.8333, 0.2626], ["H", 0.6667, 0.6667, 0.2626], ["H", 0.6667, 0.1667, 0.2626], ["H", 0.8333, 0.5, 0.2626], ["H", 0.0, 0.8333, 0.2626], ["H", 1.0, 0.3333, 0.2626], ["O", 0.1729, 0.5177, 0.7011], ["O", 0.5685, 0.4029, 0.7207], ["O", 0.3547, 0.1488, 0.9618], ["Si", 0.3247, 0.9848, 0.6637], ["N", 0.3603, 0.6661, 0.8555], ["O", 0.9657, 0.0399, 0.7479], ["Sc", 0.6997, 0.9923, 0.8141], ["Si", 0.4957, 0.1555, 0.9473], ["O", 0.4777, 0.0101, 0.6492], ["Sc", 0.1015, 0.8842, 0.868], ["Sc", 0.2263, 0.4858, 0.8328], ["O", 0.2107, 0.9504, 0.7525], ["Sc", 0.5609, 0.7298, 0.7419], ["O", 0.6843, 0.9432, 0.7485], ["O", 0.2949, 0.8657, 0.8664], ["N", 0.1742, 0.8429, 0.652], ["Sc", 0.3337, 0.0396, 0.79], ["O", 0.2397, 0.8368, 0.8045], ["O", 0.4016, 0.7593, 0.7471], ["O", 0.9996, 0.9918, 0.9589], ["Sc", 0.9411, 0.5959, 0.7444], ["N", 0.021, 0.8359, 0.9086], ["O", 0.5448, 0.7921, 0.8095], ["Sc", 0.2126, 0.3024, 0.8844], ["N", 0.7689, 0.3621, 0.7052], ["O", 0.1402, 0.0085, 0.7022], ["N", 0.7515, 0.4168, 0.8321], ["O", 0.6166, 0.6435, 0.7758], ["N", 0.1631, 0.0628, 0.8054], ["Sc", 0.0561, 0.6701, 0.8058], ["N", 0.9035, 0.4469, 0.8961], ["Si", 0.8456, 0.9684, 0.8754], ["O", 0.8586, 0.0281, 0.9093], ["O", 0.6423, 0.3134, 0.649], ["O", 0.4663, 0.2683, 0.8072], ["Sc", 0.6747, 0.4644, 0.6749], ["Si", 0.0706, 0.4744, 0.8969], ["Si", 0.4103, 0.3738, 0.7283], ["N", 0.0093, 0.0228, 0.86], ["N", 0.8233, 0.6581, 0.6561], ["O", 0.6505, 0.8683, 0.6474], ["Sc", 0.954, 0.1852, 0.78], ["O", 0.003, 0.1755, 0.6976], ["Sc", 0.0201, 0.3502, 0.6771], ["Sc", 0.8439, 0.825, 0.9308], ["O", 0.1719, 0.3445, 0.6518], ["O", 0.844, 0.6728, 0.9554], ["N", 0.301, 0.3079, 0.6998], ["Sc", 0.9971, 0.9192, 0.7772], ["O", 0.0572, 0.5004, 0.8204], ["Sc", 0.6895, 0.1965, 0.6751], ["N", 0.3418, 0.5197, 0.7946], ["Sc", 0.2967, 0.296, 0.7999], ["O", 0.5313, 0.7223, 0.6966], ["Sc", 0.162, 0.669, 0.6764], ["Sc", 0.824, 0.0027, 0.7145], ["O", 0.0858, 0.3921, 0.8673], ["Sc", 0.3435, 0.8032, 0.941], ["Sc", 0.2422, 0.546, 0.7544], ["Sc", 0.5239, 0.9787, 0.7381], ["Si", 0.5137, 0.631, 0.8044], ["O", 0.1691, 0.159, 0.9138], ["Sc", 0.0138, 0.1768, 0.9392], ["N", 0.5867, 0.5777, 0.8308], ["Sc", 0.6764, 0.7254, 0.668], ["O", 0.0691, 0.7496, 0.7107], ["Sc", 0.6615, 0.9752, 0.932], ["O", 0.8451, 0.2118, 0.6517], ["Sc", 0.3556, 0.5119, 0.6827], ["Sc", 0.0238, 0.6779, 0.9341], ["Sc", 0.8302, 0.5522, 0.8688], ["Sc", 0.8294, 0.343, 0.9388], ["Sc", 0.5288, 0.3884, 0.8469], ["N", 0.83, 0.1718, 0.9545], ["O", 0.3169, 0.3388, 0.8456], ["N", 0.3928, 0.4668, 0.9022], ["Si", 0.3292, 0.7513, 0.8835], ["O", 0.3368, 0.6505, 0.9635], ["O", 0.6454, 0.0239, 0.6991], ["N", 0.1858, 0.6462, 0.9058], ["N", 0.9223, 0.7052, 0.7788], ["Si", 0.6611, 0.3275, 0.7349], ["O", 0.7448, 0.4369, 0.7628], ["Sc", 0.7321, 0.568, 0.7965], ["N", 0.5202, 0.5186, 0.6574], ["O", 0.0861, 0.5861, 0.7637], ["Si", 0.0344, 0.077, 0.8248], ["N", 0.3467, 0.9381, 0.6991], ["O", 0.0044, 0.9946, 0.6503], ["O", 0.0234, 0.5115, 0.6525], ["O", 0.4115, 0.5217, 0.732], ["O", 0.1755, 0.3091, 0.965], ["O", 0.3344, 0.2694, 0.7557], ["O", 0.335, 0.6833, 0.6537], ["O", 0.7602, 0.0254, 0.8558], ["Sc", 0.6374, 0.2395, 0.7963], ["Si", 0.201, 0.9152, 0.7183], ["Sc", 0.3937, 0.8448, 0.8269], ["O", 0.0986, 0.3719, 0.9189], ["Sc", 0.5018, 0.8596, 0.6739], ["N", 0.1813, 0.833, 0.9569], ["O", 0.9823, 0.7145, 0.8452], ["O", 0.084, 0.2483, 0.8167], ["O", 0.1118, 0.326, 0.7556], ["N", 0.566, 0.1719, 0.7514], ["Sc", 0.3059, 0.4803, 0.9421], ["Sc", 0.1702, 0.1689, 0.6696], ["Sc", 0.1661, 0.0023, 0.9372], ["O", 0.491, 0.2046, 0.9142], ["O", 0.9757, 0.5001, 0.9602], ["O", 0.8186, 0.8317, 0.7008], ["N", 0.5071, 0.0113, 0.9558], ["O", 0.6389, 0.3053, 0.9593], ["N", 0.4776, 0.8219, 0.9054], ["N", 0.8893, 0.9942, 0.8028], ["Sc", 0.1412, 0.193, 0.731], ["O", 0.8143, 0.2149, 0.8028], ["N", 0.5205, 0.0344, 0.8083], ["Sc", 0.5231, 0.4058, 0.9216], ["O", 0.643, 0.4922, 0.8861], ["Sc", 0.9836, 0.8355, 0.6756], ["Sc", 0.8971, 0.3443, 0.8389], ["Sc", 0.5271, 0.6557, 0.8779], ["O", 0.3235, 0.128, 0.6521], ["O", 0.7456, 0.7997, 0.8846], ["O", 0.4817, 0.4797, 0.9586], ["O", 0.6891, 0.8433, 0.9563]]}, "structure_after_r2scan": {"lattice_angstrom": [[9.567, 5.524, 0.0], [-9.567, 5.524, 0.0], [0.0, 0.0, 45.887]], "sites_fractional": [["Ga", 0.0002, 0.5028, 0.6121], ["Ga", 0.1629, 0.8337, 0.6113], ["Ga", 0.9979, 0.9985, 0.6107], ["Ga", 0.169, 0.3399, 0.6109], ["Ga", 0.3315, 0.6699, 0.6125], ["Ga", 0.3355, 0.1665, 0.6106], ["Ga", 0.5025, 0.5045, 0.6163], ["Ga", 0.6654, 0.8414, 0.6082], ["Ga", 0.4975, 0.0031, 0.6081], ["Ga", 0.6641, 0.3336, 0.6095], ["Ga", 0.8322, 0.6657, 0.6147], ["Ga", 0.836, 0.1731, 0.6121], ["N", 0.1662, 0.6681, 0.5975], ["N", 0.3305, 0.0009, 0.596], ["N", 0.1682, 0.1699, 0.5985], ["N", 0.3374, 0.5058, 0.5989], ["N", 0.4947, 0.8349, 0.5964], ["N", 0.4975, 0.337, 0.5979], ["N", 0.6673, 0.6709, 0.5986], ["N", 0.836, 0.0077, 0.5972], ["N", 0.6675, 0.1675, 0.5969], ["N", 0.8331, 0.5011, 0.598], ["N", 0.9959, 0.8311, 0.5973], ["N", 0.0018, 0.3374, 0.5974], ["Ga", 0.1668, 0.6668, 0.5552], ["Ga", 0.3322, 0.9998, 0.5541], ["Ga", 0.167, 0.1672, 0.5552], ["Ga", 0.3352, 0.5014, 0.5558], ["Ga", 0.4983, 0.8326, 0.5542], ["Ga", 0.4992, 0.3346, 0.5552], ["Ga", 0.6669, 0.6659, 0.5558], ["Ga", 0.8343, 0.0018, 0.5547], ["Ga", 0.6675, 0.1671, 0.5544], ["Ga", 0.8342, 0.5013, 0.5553], ["Ga", 0.9987, 0.832, 0.5552], ["Ga", 0.0003, 0.3342, 0.555], ["N", 0.0, 0.5, 0.5409], ["N", 0.1667, 0.8333, 0.5409], ["N", 0.0, 0.0, 0.5409], ["N", 0.1667, 0.3333, 0.5409], ["N", 0.3333, 0.6667, 0.5409], ["N", 0.3333, 0.1667, 0.5409], ["N", 0.5, 0.5, 0.5409], ["N", 0.6667, 0.8333, 0.5409], ["N", 0.5, 0.0, 0.5409], ["N", 0.6667, 0.3333, 0.5409], ["N", 0.8333, 0.6667, 0.5409], ["N", 0.8333, 0.1667, 0.5409], ["Ga", 0.0, 0.5, 0.4983], ["Ga", 0.1667, 0.8333, 0.4983], ["Ga", 0.0, 0.0, 0.4983], ["Ga", 0.1667, 0.3333, 0.4983], ["Ga", 0.3333, 0.6667, 0.4983], ["Ga", 0.3333, 0.1667, 0.4983], ["Ga", 0.5, 0.5, 0.4983], ["Ga", 0.6667, 0.8333, 0.4983], ["Ga", 0.5, 0.0, 0.4983], ["Ga", 0.6667, 0.3333, 0.4983], ["Ga", 0.8333, 0.6667, 0.4983], ["Ga", 0.8333, 0.1667, 0.4983], ["N", 0.1667, 0.6667, 0.4843], ["N", 0.3333, 1.0, 0.4843], ["N", 0.1667, 0.1667, 0.4843], ["N", 0.3333, 0.5, 0.4843], ["N", 0.5, 0.8333, 0.4843], ["N", 0.5, 0.3333, 0.4843], ["N", 0.6667, 0.6667, 0.4843], ["N", 0.8333, 1.0, 0.4843], ["N", 0.6667, 0.1667, 0.4843], ["N", 0.8333, 0.5, 0.4843], ["N", 0.0, 0.8333, 0.4843], ["N", 1.0, 0.3333, 0.4843], ["Ga", 0.1667, 0.6667, 0.4417], ["Ga", 0.3333, 1.0, 0.4417], ["Ga", 0.1667, 0.1667, 0.4417], ["Ga", 0.3333, 0.5, 0.4417], ["Ga", 0.5, 0.8333, 0.4417], ["Ga", 0.5, 0.3333, 0.4417], ["Ga", 0.6667, 0.6667, 0.4417], ["Ga", 0.8333, 1.0, 0.4417], ["Ga", 0.6667, 0.1667, 0.4417], ["Ga", 0.8333, 0.5, 0.4417], ["Ga", 0.0, 0.8333, 0.4417], ["Ga", 1.0, 0.3333, 0.4417], ["N", 0.0, 0.5, 0.4277], ["N", 0.1667, 0.8333, 0.4277], ["N", 0.0, 0.0, 0.4277], ["N", 0.1667, 0.3333, 0.4277], ["N", 0.3333, 0.6667, 0.4277], ["N", 0.3333, 0.1667, 0.4277], ["N", 0.5, 0.5, 0.4277], ["N", 0.6667, 0.8333, 0.4277], ["N", 0.5, 0.0, 0.4277], ["N", 0.6667, 0.3333, 0.4277], ["N", 0.8333, 0.6667, 0.4277], ["N", 0.8333, 0.1667, 0.4277], ["Ga", 0.0, 0.5, 0.3851], ["Ga", 0.1667, 0.8333, 0.3851], ["Ga", 0.0, 0.0, 0.3851], ["Ga", 0.1667, 0.3333, 0.3851], ["Ga", 0.3333, 0.6667, 0.3851], ["Ga", 0.3333, 0.1667, 0.3851], ["Ga", 0.5, 0.5, 0.3851], ["Ga", 0.6667, 0.8333, 0.3851], ["Ga", 0.5, 0.0, 0.3851], ["Ga", 0.6667, 0.3333, 0.3851], ["Ga", 0.8333, 0.6667, 0.3851], ["Ga", 0.8333, 0.1667, 0.3851], ["N", 0.1667, 0.6667, 0.3711], ["N", 0.3333, 1.0, 0.3711], ["N", 0.1667, 0.1667, 0.3711], ["N", 0.3333, 0.5, 0.3711], ["N", 0.5, 0.8333, 0.3711], ["N", 0.5, 0.3333, 0.3711], ["N", 0.6667, 0.6667, 0.3711], ["N", 0.8333, 1.0, 0.3711], ["N", 0.6667, 0.1667, 0.3711], ["N", 0.8333, 0.5, 0.3711], ["N", 0.0, 0.8333, 0.3711], ["N", 1.0, 0.3333, 0.3711], ["H", 0.3333, 1.0, 0.3489], ["H", 0.1667, 0.1667, 0.3489], ["H", 0.3333, 0.5, 0.3489], ["H", 0.5, 0.8333, 0.3489], ["H", 0.6667, 0.6667, 0.3489], ["H", 0.6667, 0.1667, 0.3489], ["H", 0.8333, 0.5, 0.3489], ["H", 0.0, 0.8333, 0.3489], ["H", 1.0, 0.3333, 0.3489], ["Ga", 0.9998, 0.498, 0.0004], ["Ga", 0.1702, 0.8315, 0.9984], ["Ga", 0.9991, 0.9947, 0.0006], ["Ga", 0.1667, 0.3284, 0.0038], ["Ga", 0.3337, 0.6622, 0.0037], ["Ga", 0.335, 0.1628, 0.0023], ["Ga", 0.4983, 0.4962, 0.9984], ["Ga", 0.6695, 0.8318, 0.9976], ["Ga", 0.5025, 0.9994, 0.9989], ["Ga", 0.6654, 0.3305, 0.0016], ["Ga", 0.8343, 0.6645, 0.997], ["Ga", 0.832, 0.166, 0.9966], ["N", 0.1654, 0.6637, 0.0146], ["N", 0.3357, 0.996, 0.0147], ["N", 0.1666, 0.1587, 0.015], ["N", 0.3357, 0.4962, 0.0155], ["N", 0.5046, 0.8338, 0.0133], ["N", 0.5003, 0.3327, 0.0143], ["N", 0.6672, 0.6643, 0.0119], ["N", 0.834, 0.9999, 0.0129], ["N", 0.668, 0.1651, 0.014], ["N", 0.8313, 0.4989, 0.0134], ["N", 0.0001, 0.8284, 0.0132], ["N", 0.9977, 0.3305, 0.014], ["Ga", 0.1658, 0.6667, 0.0567], ["Ga", 0.3336, 0.9986, 0.0566], ["Ga", 0.1664, 0.1648, 0.0572], ["Ga", 0.3345, 0.4996, 0.0574], ["Ga", 0.502, 0.8348, 0.0562], ["Ga", 0.5002, 0.334, 0.0567], ["Ga", 0.6671, 0.6667, 0.0553], ["Ga", 0.8332, 0.0005, 0.0557], ["Ga", 0.6671, 0.166, 0.0563], ["Ga", 0.833, 0.5007, 0.0562], ["Ga", 1.0, 0.8322, 0.0559], ["Ga", 0.9983, 0.3326, 0.0564], ["N", 0.0, 0.5, 0.0705], ["N", 0.1667, 0.8333, 0.0705], ["N", 0.0, 0.0, 0.0705], ["N", 0.1667, 0.3333, 0.0705], ["N", 0.3333, 0.6667, 0.0705], ["N", 0.3333, 0.1667, 0.0705], ["N", 0.5, 0.5, 0.0705], ["N", 0.6667, 0.8333, 0.0705], ["N", 0.5, 0.0, 0.0705], ["N", 0.6667, 0.3333, 0.0705], ["N", 0.8333, 0.6667, 0.0705], ["N", 0.8333, 0.1667, 0.0705], ["Ga", 0.0, 0.5, 0.1132], ["Ga", 0.1667, 0.8333, 0.1132], ["Ga", 0.0, 0.0, 0.1132], ["Ga", 0.1667, 0.3333, 0.1132], ["Ga", 0.3333, 0.6667, 0.1132], ["Ga", 0.3333, 0.1667, 0.1132], ["Ga", 0.5, 0.5, 0.1132], ["Ga", 0.6667, 0.8333, 0.1132], ["Ga", 0.5, 0.0, 0.1132], ["Ga", 0.6667, 0.3333, 0.1132], ["Ga", 0.8333, 0.6667, 0.1132], ["Ga", 0.8333, 0.1667, 0.1132], ["N", 0.1667, 0.6667, 0.1272], ["N", 0.3333, 1.0, 0.1272], ["N", 0.1667, 0.1667, 0.1272], ["N", 0.3333, 0.5, 0.1272], ["N", 0.5, 0.8333, 0.1272], ["N", 0.5, 0.3333, 0.1272], ["N", 0.6667, 0.6667, 0.1272], ["N", 0.8333, 1.0, 0.1272], ["N", 0.6667, 0.1667, 0.1272], ["N", 0.8333, 0.5, 0.1272], ["N", 0.0, 0.8333, 0.1272], ["N", 1.0, 0.3333, 0.1272], ["Ga", 0.1667, 0.6667, 0.1698], ["Ga", 0.3333, 1.0, 0.1698], ["Ga", 0.1667, 0.1667, 0.1698], ["Ga", 0.3333, 0.5, 0.1698], ["Ga", 0.5, 0.8333, 0.1698], ["Ga", 0.5, 0.3333, 0.1698], ["Ga", 0.6667, 0.6667, 0.1698], ["Ga", 0.8333, 1.0, 0.1698], ["Ga", 0.6667, 0.1667, 0.1698], ["Ga", 0.8333, 0.5, 0.1698], ["Ga", 0.0, 0.8333, 0.1698], ["Ga", 1.0, 0.3333, 0.1698], ["N", 0.0, 0.5, 0.1837], ["N", 0.1667, 0.8333, 0.1837], ["N", 0.0, 0.0, 0.1837], ["N", 0.1667, 0.3333, 0.1837], ["N", 0.3333, 0.6667, 0.1837], ["N", 0.3333, 0.1667, 0.1837], ["N", 0.5, 0.5, 0.1837], ["N", 0.6667, 0.8333, 0.1837], ["N", 0.5, 0.0, 0.1837], ["N", 0.6667, 0.3333, 0.1837], ["N", 0.8333, 0.6667, 0.1837], ["N", 0.8333, 0.1667, 0.1837], ["Ga", 0.0, 0.5, 0.2264], ["Ga", 0.1667, 0.8333, 0.2264], ["Ga", 0.0, 0.0, 0.2264], ["Ga", 0.1667, 0.3333, 0.2264], ["Ga", 0.3333, 0.6667, 0.2264], ["Ga", 0.3333, 0.1667, 0.2264], ["Ga", 0.5, 0.5, 0.2264], ["Ga", 0.6667, 0.8333, 0.2264], ["Ga", 0.5, 0.0, 0.2264], ["Ga", 0.6667, 0.3333, 0.2264], ["Ga", 0.8333, 0.6667, 0.2264], ["Ga", 0.8333, 0.1667, 0.2264], ["N", 0.1667, 0.6667, 0.2403], ["N", 0.3333, 1.0, 0.2403], ["N", 0.1667, 0.1667, 0.2403], ["N", 0.3333, 0.5, 0.2403], ["N", 0.5, 0.8333, 0.2403], ["N", 0.5, 0.3333, 0.2403], ["N", 0.6667, 0.6667, 0.2403], ["N", 0.8333, 1.0, 0.2403], ["N", 0.6667, 0.1667, 0.2403], ["N", 0.8333, 0.5, 0.2403], ["N", 0.0, 0.8333, 0.2403], ["N", 1.0, 0.3333, 0.2403], ["H", 0.3333, 1.0, 0.2626], ["H", 0.1667, 0.1667, 0.2626], ["H", 0.3333, 0.5, 0.2626], ["H", 0.5, 0.8333, 0.2626], ["H", 0.6667, 0.6667, 0.2626], ["H", 0.6667, 0.1667, 0.2626], ["H", 0.8333, 0.5, 0.2626], ["H", 0.0, 0.8333, 0.2626], ["H", 1.0, 0.3333, 0.2626], ["O", 0.1717, 0.518, 0.7009], ["O", 0.5696, 0.4066, 0.7217], ["O", 0.3581, 0.1503, 0.9619], ["Si", 0.3252, 0.9863, 0.664], ["N", 0.3615, 0.6657, 0.8559], ["O", 0.9678, 0.0466, 0.7485], ["Sc", 0.7002, 0.9918, 0.8147], ["Si", 0.499, 0.1553, 0.9474], ["O", 0.4785, 0.0113, 0.6496], ["Sc", 0.1058, 0.8857, 0.8678], ["Sc", 0.2244, 0.4871, 0.8328], ["O", 0.2113, 0.9504, 0.7529], ["Sc", 0.5603, 0.731, 0.7424], ["O", 0.6847, 0.9443, 0.749], ["O", 0.2954, 0.8648, 0.8678], ["N", 0.1751, 0.8444, 0.6523], ["Sc", 0.3348, 0.041, 0.7905], ["O", 0.2422, 0.8406, 0.8058], ["O", 0.4019, 0.7621, 0.7472], ["O", 0.0037, 0.9937, 0.959], ["Sc", 0.9428, 0.601, 0.7449], ["N", 0.0253, 0.8371, 0.9087], ["O", 0.5427, 0.7934, 0.8091], ["Sc", 0.2072, 0.298, 0.8837], ["N", 0.7658, 0.3615, 0.7052], ["O", 0.1392, 0.0103, 0.7026], ["N", 0.7503, 0.425, 0.8325], ["O", 0.615, 0.6441, 0.7762], ["N", 0.1647, 0.0633, 0.8063], ["Sc", 0.0579, 0.6742, 0.8062], ["N", 0.9044, 0.4525, 0.8954], ["Si", 0.8453, 0.9622, 0.8758], ["O", 0.8584, 0.0231, 0.9097], ["O", 0.6427, 0.3157, 0.6492], ["O", 0.468, 0.2684, 0.8077], ["Sc", 0.6738, 0.4643, 0.6754], ["Si", 0.0702, 0.4761, 0.8966], ["Si", 0.4106, 0.3758, 0.7288], ["N", 0.0109, 0.0249, 0.8607], ["N", 0.8232, 0.6586, 0.6564], ["O", 0.6506, 0.8677, 0.6477], ["Sc", 0.9543, 0.1904, 0.7813], ["O", 0.0029, 0.1784, 0.6977], ["Sc", 0.0197, 0.3506, 0.6769], ["Sc", 0.8457, 0.8248, 0.9309], ["O", 0.172, 0.3441, 0.6519], ["O", 0.8471, 0.6752, 0.956], ["N", 0.302, 0.3107, 0.7002], ["Sc", 0.999, 0.9238, 0.7772], ["O", 0.0566, 0.5037, 0.821], ["Sc", 0.6862, 0.1954, 0.6753], ["N", 0.3411, 0.5206, 0.7949], ["Sc", 0.2982, 0.2966, 0.8009], ["O", 0.5301, 0.7222, 0.6968], ["Sc", 0.1599, 0.6685, 0.6765], ["Sc", 0.8255, 0.0047, 0.7152], ["O", 0.0849, 0.3929, 0.8674], ["Sc", 0.3445, 0.8042, 0.9411], ["Sc", 0.2416, 0.5489, 0.7551], ["Sc", 0.5258, 0.9817, 0.7384], ["Si", 0.5126, 0.6326, 0.8048], ["O", 0.1732, 0.1621, 0.9143], ["Sc", 0.0135, 0.1756, 0.9392], ["N", 0.5846, 0.5815, 0.8317], ["Sc", 0.6765, 0.7264, 0.6686], ["O", 0.0701, 0.7521, 0.7108], ["Sc", 0.6613, 0.9721, 0.9319], ["O", 0.8431, 0.2119, 0.6519], ["Sc", 0.3559, 0.514, 0.6833], ["Sc", 0.0248, 0.6778, 0.9342], ["Sc", 0.828, 0.5619, 0.8693], ["Sc", 0.8315, 0.3424, 0.9379], ["Sc", 0.5308, 0.3886, 0.8466], ["N", 0.8292, 0.1709, 0.9548], ["O", 0.3197, 0.3377, 0.8459], ["N", 0.3859, 0.4647, 0.9019], ["Si", 0.3319, 0.7497, 0.8841], ["O", 0.3369, 0.6524, 0.964], ["O", 0.646, 0.0242, 0.6994], ["N", 0.1898, 0.6439, 0.9069], ["N", 0.9219, 0.7086, 0.7791], ["Si", 0.6613, 0.3299, 0.7354], ["O", 0.7475, 0.4394, 0.7631], ["Sc", 0.7325, 0.5709, 0.7969], ["N", 0.5203, 0.5201, 0.6576], ["O", 0.0875, 0.591, 0.7644], ["Si", 0.0362, 0.078, 0.8254], ["N", 0.3477, 0.9435, 0.6995], ["O", 0.0045, 0.9954, 0.6506], ["O", 0.0234, 0.5121, 0.6523], ["O", 0.4108, 0.5234, 0.7323], ["O", 0.1731, 0.3123, 0.9648], ["O", 0.3324, 0.2724, 0.7562], ["O", 0.3346, 0.6842, 0.654], ["O", 0.7512, 0.009, 0.8567], ["Sc", 0.6394, 0.2413, 0.7968], ["Si", 0.2013, 0.9182, 0.7186], ["Sc", 0.3963, 0.8487, 0.828], ["O", 0.0881, 0.368, 0.9189], ["Sc", 0.5025, 0.8598, 0.6742], ["N", 0.182, 0.8336, 0.9573], ["O", 0.9834, 0.7174, 0.8455], ["O", 0.0877, 0.2497, 0.8171], ["O", 0.1075, 0.3322, 0.756], ["N", 0.5657, 0.1741, 0.752], ["Sc", 0.2996, 0.4826, 0.9412], ["Sc", 0.1702, 0.1695, 0.6704], ["Sc", 0.1693, 0.0034, 0.9369], ["O", 0.4927, 0.2021, 0.9143], ["O", 0.972, 0.4984, 0.9604], ["O", 0.8196, 0.8329, 0.7012], ["N", 0.5084, 0.0102, 0.9562], ["O", 0.6421, 0.3042, 0.9596], ["N", 0.4795, 0.822, 0.9061], ["N", 0.8912, 0.9974, 0.8033], ["Sc", 0.1398, 0.2025, 0.7316], ["O", 0.8149, 0.2171, 0.8051], ["N", 0.5231, 0.0377, 0.8092], ["Sc", 0.5124, 0.4006, 0.9214], ["O", 0.6365, 0.4923, 0.8865], ["Sc", 0.9836, 0.8366, 0.6759], ["Sc", 0.8952, 0.353, 0.8402], ["Sc", 0.5288, 0.6494, 0.8771], ["O", 0.3234, 0.1289, 0.6522], ["O", 0.7519, 0.7929, 0.8856], ["O", 0.4762, 0.4787, 0.9584], ["O", 0.6916, 0.8437, 0.9568]]}, "definitions": "The barrier for holes is the channel's valence edge less the insulator's, and that for electrons is the insulator's conduction edge less the channel's. By our own rule, the glass's valence edge passes over one filled level for every 20 anions, which in oxides usually puts it 0.2 to 0.7 eV under the highest, and with nitrogen can put it further. Its conduction edge passes over up to as many empty levels that are spread over fewer than ten atoms.", "run_times": ["r²SCAN and HSE06 on the channel's crystal (4 atoms): 11 s on 16 vCPUs (Intel Xeon).", "melt, quench and vibrations of the glass with PET-MAD, 6 runs (110 atoms): 1,286 to 1,954 s each on 4 vCPUs (AMD EPYC, Intel Xeon).", "r²SCAN relaxation of the glass in the DFT code, 6 runs (110 atoms): 197 to 553 s each on 16 vCPUs (Intel Xeon).", "levels of the glass in the DFT code, once with HSE06 and twice with dielectric-dependent PBE0, 6 runs (110 atoms): 325 to 717 s each on 16 vCPUs (Intel Xeon).", "melt and quench of the insulator on the channel with PET-MAD, 10 runs (295 atoms): 1,172 to 1,788 s each on 16 vCPUs (AMD EPYC).", "r²SCAN relaxation of the stack in the DFT code, 10 runs (385 atoms): 402 to 968 s each on 16 vCPUs (Intel Xeon)."]}